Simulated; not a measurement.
{"formula": "Pr2TiO5", "space_group": "Pnma", "property": "elastic stiffness", "method": {"name": "r²SCAN, from the stresses under strains of about 1% with the atoms relaxed, at 0 K", "program": "our DFT code", "known_error": "In our tests of r²SCAN on semiconductors and insulators without moments, the bulk modulus was typically 6% from the measured one (167 crystals), and the shear modulus 4%, mostly too high (57)."}, "notes": ["The constants are the independent ones, in Voigt's notation, with x along a and y in the plane of a and b.", "The first three moduli are a polycrystal's, as Hill's means of Reuss's and Voigt's bounds, and they give the sound speeds and the Debye temperature. The hydrostatic bulk modulus is a single crystal's, in the limit of zero pressure. The minimum conductivity is Cahill's estimate of what vibrations alone would carry in the same solid fully disordered, at high temperature, and isn't the crystal's.", "An elastically stable crystal can still have unstable vibrations.", "With 4f held in the core, any softening from those electrons' order or their response to a strain is left out. In our tests on 19 such crystals of trivalent lanthanides, eight of them elements, the bulk modulus was typically 4% from the measured one.", "The remaining notes are on the crystal's structure and ground state.", "Pr is calculated as trivalent, with its 4f electrons held in the core, so their moment and levels are left out. Its PAW file is pslibrary's, regenerated with an added f projector that was set by agreement with VASP.", "Pr's filled 4f level can really lie above the anions' bands, and narrow the gap greatly.", "The gap in r²SCAN is usually too narrow, unless a real 4f level lies inside it."], "values": {"bulk_modulus_GPa": 134, "shear_modulus_GPa": 56.8, "young_modulus_GPa": 149, "poisson_ratio": 0.31, "elastically_stable": true, "elastic_constants_GPa": {"C11": 179, "C12": 90.6, "C13": 105, "C22": 229, "C23": 111, "C33": 188, "C44": 76.3, "C55": 54.6, "C66": 64.7}, "density_g_per_cm3": 5.6, "hydrostatic_bulk_modulus_GPa": 133, "bulk_modulus_bounds_GPa": [133, 134], "shear_modulus_bounds_GPa": [55.3, 58.4], "universal_anisotropy_index": 0.3, "bulk_over_shear_modulus": 2.35, "young_moduli_along_x_y_z_GPa": [116, 156, 108], "linear_compressibilities_along_x_y_z_per_TPa": [3.2, 1.94, 2.38], "longitudinal_sound_speed_km_per_s": 6.12, "transverse_sound_speed_km_per_s": 3.19, "mean_sound_speed_km_per_s": 3.56, "debye_temperature_K": 429, "minimum_lattice_thermal_conductivity_W_per_m_K": 1.1}, "structure": {"cell": {"a": 10.866, "b": 3.878, "c": 11.531}, "sites": [["Pr", "4c", 0.1031, 0.25, 0.2186], ["Pr", "4c", 0.138, 0.25, 0.5562], ["Ti", "4c", 0.1852, 0.25, 0.8744], ["O", "4c", 0.0264, 0.25, 0.8392], ["O", "4c", 0.2229, 0.25, 0.0338], ["O", "4c", 0.2641, 0.25, 0.3772], ["O", "4c", 0.2695, 0.25, 0.7299], ["O", "4c", 0.4907, 0.25, 0.1036]], "relaxed_in": "r²SCAN", "starting_structure": "a calculated one from the Materials Project"}, "ground_state": {"method": "r²SCAN", "program": "our DFT code", "energy_above_hull_meV_per_atom": 0, "magnetic_order_without_4f_moments": "none"}, "run_times": {"this_property": ["Our DFT code, r²SCAN relaxation in a fixed cell for the elastic constants, 2 runs (32 atoms, 40 k-points, 6 steps): 1.7 to 3.5 min each on 4 vCPUs (Intel Xeon).", "Our DFT code, r²SCAN relaxation in a fixed cell for the elastic constants, 4 runs (32 atoms, 40 k-points): from 20 s (3 steps) to 33 s (6 steps) on 16 vCPUs, summing to 1.8 min.", "Our DFT code, r²SCAN relaxation in a fixed cell for the elastic constants (32 atoms, 40 k-points, 5 steps): 4 s on one H100 GPU.", "Together these used 50 vCPU-minutes and 4 s of an H100."]}}